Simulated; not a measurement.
{"formula": "Ti2Pt2InBi", "space_group": "I-42d", "property": "Seebeck coefficient against doping and temperature", "of": {"carriers": "holes"}, "method": {"name": "Boltzmann equation at a constant relaxation time, on r²SCAN's bands with spin–orbit coupling", "program": "The DFT code and BoltzTraP2 26.3.1", "known_error": "In our tests on 18 doped crystals with gaps under 1 eV in r²SCAN, it missed 76 measured coefficients by 24 μV/K in the median, and nine in ten by under 100."}, "notes": ["BoltzTraP2 interpolated the bands from 97 k-points that symmetry leaves distinct, and misses further points near the edges by about 3 meV.", "Each mass is that of one parabolic band with as many holes and the same conductivity or Seebeck coefficient. Those are of the holes alone, and count the undoped crystal's own among them.", "The values without an axis are for grains of all orientations side by side.", "While one sign of carrier conducts, the coefficient depends on how the relaxation time changes with energy, and not on its length. The second set of values has scattering in proportion to the density of states, which in doped crystals missed measurements by more, nearly always falling short, and sometimes had the wrong sign.", "The highest power factor is sought among the dopings of 10¹⁷ to 10²¹ per cm³ that give the coefficient the carriers' own sign, and leave the Fermi level within 0.5 eV of the gap.", "Doping only moves the Fermi level in the static crystal's bands, which is crude at 10²¹ per cm³. Phonon drag and polarons are left out, and whether the crystal can be so doped or so heated isn't calculated.", "The remaining notes are on the crystal's structure and ground state.", "In an intermetallic compound, boride, carbide or silicide of a transition metal, the gap in r²SCAN can be too wide as well as too narrow."], "caution": "Some of these results are doubtful; see the notes after them.", "values": {"net_doping_per_cm3": [1e+18, 1e+19, 1e+20, 1e+21], "seebeck_coefficient_microvolt_per_K": {"300 K": [617, 420, 228, 76], "600 K": [644, 506, 310, 128], "900 K": [219, 383, 352, 164]}, "seebeck_coefficient_with_scattering_by_density_of_states_microvolt_per_K": {"300 K": [558, 361, 176, 37], "600 K": [619, 448, 253, 74], "900 K": [364, 414, 298, 110]}, "seebeck_coefficient_by_axis_microvolt_per_K": {"a": {"300 K": [619, 421, 229, 77], "600 K": [636, 507, 311, 129], "900 K": [179, 363, 352, 165]}, "c": {"300 K": [615, 417, 225, 76], "600 K": [660, 505, 309, 128], "900 K": [314, 426, 351, 162]}}, "conductivity_over_relaxation_time_1e18_per_ohm_m_s": {"300 K": [0.018, 0.18, 1.8, 16], "600 K": [0.018, 0.16, 1.6, 14], "900 K": [0.14, 0.2, 1.3, 11]}, "conductivity_over_relaxation_time_by_axis_1e18_per_ohm_m_s": {"a": {"300 K": [0.018, 0.18, 1.8, 16], "600 K": [0.018, 0.16, 1.6, 14], "900 K": [0.15, 0.2, 1.3, 11]}, "c": {"300 K": [0.018, 0.18, 1.8, 16], "600 K": [0.017, 0.16, 1.6, 13], "900 K": [0.13, 0.19, 1.2, 11]}}, "undoped_seebeck_coefficient_microvolt_per_K": {"600 K": 219, "900 K": 191}, "undoped_seebeck_coefficient_with_scattering_by_density_of_states_microvolt_per_K": {"600 K": 463, "900 K": 352}, "undoped_seebeck_coefficient_by_axis_microvolt_per_K": {"a": {"600 K": 161, "900 K": 149}, "c": {"600 K": 358, "900 K": 292}}, "undoped_conductivity_over_relaxation_time_1e18_per_ohm_m_s": {"600 K": 0.0065, "900 K": 0.14}, "undoped_conductivity_over_relaxation_time_by_axis_1e18_per_ohm_m_s": {"a": {"600 K": 0.0069, "900 K": 0.15}, "c": {"600 K": 0.0057, "900 K": 0.12}}, "undoped_carriers_of_each_sign_per_cm3": {"600 K": 2.6e+17, "900 K": 7.4e+18}, "fermi_level_below_the_valence_band_top_eV": {"300 K": [-0.12, -0.06, 0.01, 0.13], "600 K": [-0.29, -0.18, -0.05, 0.1], "900 K": [-0.34, -0.3, -0.14, 0.06]}, "conductivity_mass_in_electron_masses": {"300 K": [1.5, 1.5, 1.6, 1.8], "600 K": [1.8, 1.8, 1.8, 2.1], "900 K": [2.2, 2.2, 2.2, 2.6]}, "seebeck_mass_in_electron_masses": {"300 K": [2.6, 2.6, 2.6, 2.6], "600 K": [2.6, 2.6, 2.6, 2.5], "900 K": [2.4, 2.4, 2.4, 2.3]}, "highest_power_factor_over_relaxation_time_1e10_W_per_m_K2_s": {"300 K": 11, "600 K": 24, "900 K": 30}, "doping_at_that_power_factor_per_cm3": {"300 K": 3e+20, "600 K": 6e+20, "900 K": 8e+20}, "seebeck_coefficient_at_that_power_factor_microvolt_per_K": {"300 K": 140, "600 K": 165, "900 K": 182}, "gap_of_these_bands_eV": 0.78}, "structure": {"cell": {"a": 6.258, "c": 12.563}, "sites": [["Ti", "8c", 0, 0, 0.2436], ["Pt", "8d", 0.2442, 0.25, 0.125], ["In", "4a", 0, 0, 0], ["Bi", "4b", 0, 0, 0.5]], "relaxed_in": "r²SCAN", "starting_structure": "a calculated one from the Open Quantum Materials Database"}, "ground_state": {"method": "r²SCAN", "program": "dft", "energy_above_hull_meV_per_atom": 0, "magnetic_order": "none"}, "notes_on_the_results": {"notes": ["The undoped crystal's own electrons and holes change the coefficient by 10 μV/K or more up to 10¹⁸ per cm³ at 600 K and up to 10¹⁹ at 900 K, and the second set's often at heavier doping and lower temperature too. Those values hang on the gap, and on giving electrons and holes the same relaxation time.", "The bands have a gap of 0.78 eV, against a gap of 0.87 eV without spin–orbit coupling.", "Within 0.3 eV of their top, the valence bands have maxima at Γ (one valley, shared by 2 bands).", "The undoped values hang on the gap, and the coefficient above all on the assumption that electrons and holes have the same relaxation time. At 300 K the gap is too wide for the sums to give them."]}, "run_times": {"this_property": ["r²SCAN+SOC single point with band energies, 3 runs (12 atoms, 75 k-points): from 40 s (bands at 20 k-points) to 73 s (bands at 85 k-points) on 16 vCPUs (Intel Xeon), summing to 2.5 min.", "BoltzTraP2, band interpolation and Boltzmann transport (12 atoms, 38 bands, 97 irreducible k-points): 10 s on 4 vCPUs (AMD EPYC).", "BoltzTraP2, band interpolation and search for valleys (12 atoms, 38 bands, 97 irreducible k-points): 3 s on 4 vCPUs (AMD EPYC).", "Together these used 42 vCPU-minutes."]}}